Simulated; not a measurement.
{"formula": "SrPtZn11", "space_group": "C2/m", "property": "Bader charges", "method": {"name": "r²SCAN, with Bader's analysis of the density", "program": "our DFT code", "known_error": "In our tests on over 100 crystals, our DFT code's and VASP's mean charges of an element differed by 0.01 e in the median, and by about 0.3 e at most, in perchlorates, where our DFT code's match a calculation with all the electrons."}, "notes": ["Sites are numbered by element in the order of the structure's list, and are given only where an element's atoms differ by 0.05 e or more.", "A Bader charge is not an oxidation state: in a salt it's usually smaller, and in an alloy it also counts how the atoms share the space.", "Our own script averages the atoms' charges, and gives any maximum of the density on a bond between two like atoms of a non-metal or metalloid to those atoms.", "Electrons between the atoms, as in an electride, count as an atom's unless the density has a maximum there.", "The values leave out spin–orbit coupling."], "structure": {"cell": {"a": 5.111, "b": 12.836, "c": 6.821, "beta": 111.65}, "sites": [["Sr", "2a", 0, 0, 0], ["Pt", "2c", 0, 0, 0.5], ["Zn", "2d", 0, 0.5, 0.5], ["Zn", "4e", 0.25, 0.25, 0], ["Zn", "8j", 0.1159, 0.3822, 0.2305], ["Zn", "8j", 0.1692, 0.1772, 0.3582]], "relaxed_in": "r²SCAN", "starting_structure": "a calculated one from the Alexandria database"}, "values": {"mean_charges_e": {"Sr": 1.33, "Pt": -1.23, "Zn": -0.01}, "charges_of_unlike_sites_e": {"Zn1": 0.13, "Zn2": -0.16, "Zn3": -0.03, "Zn4": 0.06}, "mean_basin_volumes_Å3": {"Sr": 17.8, "Pt": 21.8, "Zn": 15.3}}, "ground_state": {"method": "r²SCAN", "program": "our DFT code", "energy_above_hull_meV_per_atom": 70, "magnetic_order": "none"}, "run_times": {"this_property": ["Our DFT code, r²SCAN single point with Bader charges (13 atoms, 450 k-points): 25 s on 16 vCPUs (AMD EPYC)."]}}